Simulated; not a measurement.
{"formula": "CsBr2Cl4", "space_group": "I-42d", "property": "band gap", "method": {"name": "HSE06, without phonons or spin–orbit coupling", "program": "dft", "known_error": "In our tests HSE06 closed several narrow gaps, of up to 0.3 eV, and an optical one of 0.75 eV. A zero can also be false where the real crystal has a lower symmetry."}, "notes": ["The calculation keeps the crystal's symmetry, so it could miss a gap that needs orbitals or charges to order, or atoms to pair."], "caution": "The crystal's structure or ground state is in some doubt; see the notes after the results.", "values": {"band_gap_eV": 0.0}, "structure": {"cell": {"a": 11.666, "c": 6.576}, "sites": [["Cs", "4a", 0, 0, 0], ["Br", "8d", 0.2767, 0.25, 0.125], ["Cl", "16e", 0.0482, 0.716, 0.8705]], "relaxed_in": "r²SCAN+rVV10", "starting_structure": "a calculated one from the Alexandria database"}, "ground_state": {"method": "r²SCAN+rVV10", "program": "dft", "energy_above_hull_meV_per_atom": 58, "band_gap_eV": 0.0, "magnetic_order": "none"}, "notes_on_the_results": {"notes": ["The remaining notes are on the crystal's structure and ground state.", "In our runs, under 1% of the halogen-rich crystals that began from a measured structure were metals without moments. So the real crystal may distort, split its valences or take moments, and have a gap, though HSE06 seldom opened one in such a metal's own structure."]}, "run_times": {"this_property": ["HSE06 single point with band energies (14 atoms, 45 k-points, bands at 5 k-points): 43 s on 16 vCPUs (Intel Xeon)."]}}